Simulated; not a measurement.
{"formula": "Ca3(BO3)P", "space_group": "P6_3/mmc", "property": "lattice thermal conductivity", "of": {"temperature_K": 600}, "method": {"name": "the phonons' Boltzmann equation with three-phonon, four-phonon and isotope scattering, and wave-like tunnelling between branches, on forces from r²SCAN", "program": "The DFT code, phono3py 4.13 and FourPhonon 1.3, with our own scripts for the force constants", "known_error": "In our test of r²SCAN near 300 K on 7 crystals with such strongly damped phonons, it was typically a factor of 1.4 from the measured value, and mostly too low."}, "notes": ["The crystal is taken as perfectly ordered, and any mixing of its elements on one kind of site, as in a solid solution, would usually lower the conductivity, and greatly if their masses differ widely.", "The conductivity is a mean over directions, for the perfect lattice as it is at 0 K, whether or not that survives to this temperature.", "The force constants were fitted to the forces in 54 randomly displaced supercells, with Born charges found by perturbation theory with r²SCAN.", "The strongest bonds set the cubic forces' share, which says little of a loosely held atom.", "The carriers' medians are weighted by the heat that each mode carries, and that of the free path needn't be the product of the other two. These medians follow whichever modes still carry the heat, so more scattering can raise them.", "Branches are counted from the lowest at each wavevector.", "The phonons' mesh has 405 wavevectors, and a listed mode's share of the heat is that of all its equivalent wavevectors together. The modes nearest Γ also stand for the longer waves that the mesh misses, so their shares, and those of the lowest frequencies, depend on the mesh. The four-phonon rates are sampled at random, so the lifetime and share of a mode that is scattered mostly that way can be far off.", "Tunnelling between branches is in the conductivity, and is left out of the shares of the heat and of the medians.", "An element's sites are numbered in the order in which the structure lists them.", "Wavevectors q are in the reciprocal axes of the conventional cell.", "The remaining notes are on the crystal's structure and ground state.", "The gap in r²SCAN is typically 20 to 30% too narrow, by our tests."], "caution": "Some of these results are doubtful; see the notes after them.", "structure": {"cell": {"a": 5.052, "c": 11.87}, "sites": [["Ca", "2b", 0, 0, 0.25], ["Ca", "4f", "1/3", "2/3", 0.6029], ["B", "2c", "1/3", "2/3", 0.25], ["P", "2a", 0, 0, 0], ["O", "6h", 0.4895, 0.979, 0.25]], "relaxed_in": "r²SCAN", "starting_structure": "a calculated one, made by putting other elements into a structure from the Materials Project or the Crystallography Open Database and relaxing it with the learned potential PET-OMat"}, "values": {"conductivity_W_per_m_K": 1.8, "conductivity_by_axis_W_per_m_K": {"a": 1.8, "b": 1.8, "c": 1.8}, "isotopically_pure_conductivity_W_per_m_K": 1.8, "conductivity_in_100_nm_grains_W_per_m_K": 1.6, "conductivity_by_axis_within_one_100_nm_grain_W_per_m_K": {"a": 1.6, "b": 1.6, "c": 1.5}, "frequency_below_which_heat_is_carried_in_100_nm_grains_cm-1": {"50%": 88, "90%": 227}, "percent_of_heat_by_the_lowest_three_branches_in_100_nm_grains": 53, "lattice_thermal_diffusivity_mm2_per_s": 0.79, "isochoric_heat_capacity_MJ_per_m3_K": 2.27, "heat_carriers": {"median_free_path_nm": 7.2, "median_speed_km_per_s": 3.5, "median_lifetime_ps": 2.1, "percent_of_heat_capacity_that_carries_half_the_heat": 0.9}, "frequency_below_which_heat_is_carried_cm-1": {"50%": 74, "90%": 222}, "percent_of_heat_by_frequency_cm-1": {"0 to 50": 27, "50 to 100": 35, "100 to 150": 16, "150 to 200": 8, "200 to 250": 7, "250 to 300": 3, "over 300": 3}, "percent_of_heat_by_branch": {"1": 23, "2": 15, "3": 21, "4": 5, "5": 9, "6": 4, "7 to 48": 23}, "modes_that_carry_the_most_heat": [{"branch": 3, "at": "q = (0, 0, 1/5)", "equivalent_wavevectors": 2, "frequency_cm-1": 35, "speed_km_per_s": 6.1, "lifetime_ps": 21, "percent_of_heat": 5.8}, {"branch": 1, "at": "q = (1/9, 0, 1/5)", "equivalent_wavevectors": 12, "frequency_cm-1": 41, "speed_km_per_s": 3.8, "lifetime_ps": 6.8, "percent_of_heat": 5.6}, {"branch": 3, "at": "q = (1/9, 0, 1/5)", "equivalent_wavevectors": 12, "frequency_cm-1": 72, "speed_km_per_s": 6.7, "lifetime_ps": 2.1, "percent_of_heat": 5.3}, {"branch": 1, "at": "q = (1/9, 0, 0)", "equivalent_wavevectors": 6, "frequency_cm-1": 31, "speed_km_per_s": 3.6, "lifetime_ps": 11, "percent_of_heat": 5.2}, {"branch": 3, "at": "q = (1/9, 0, 0)", "equivalent_wavevectors": 6, "frequency_cm-1": 66, "speed_km_per_s": 7.1, "lifetime_ps": 2.3, "percent_of_heat": 4.1}, {"branch": 5, "at": "q = (1/9, 0, 2/5)", "equivalent_wavevectors": 12, "frequency_cm-1": 88, "speed_km_per_s": 5.7, "lifetime_ps": 2.1, "percent_of_heat": 2.9}, {"branch": 2, "at": "q = (1/9, 0, 1/5)", "equivalent_wavevectors": 12, "frequency_cm-1": 45, "speed_km_per_s": 4.1, "lifetime_ps": 2.8, "percent_of_heat": 2.7}, {"branch": 2, "at": "q = (0, 0, 1/5)", "equivalent_wavevectors": 2, "frequency_cm-1": 21, "speed_km_per_s": 3.7, "lifetime_ps": 24, "percent_of_heat": 2.5}], "heat_capacity_weighted_anharmonic_linewidth_percent_of_frequency": 6.4, "that_linewidth_without_four_phonon_scattering_percent": 3.5, "cubic_forces_at_classical_thermal_displacements_percent_of_harmonic": 20, "four_phonon_percent_of_heat_carrying_phonons_scattering": 18, "tunnelling_percent_of_conductivity": 25}, "ground_state": {"method": "r²SCAN", "program": "dft", "energy_above_hull_meV_per_atom": 0, "magnetic_order": "none"}, "notes_on_the_results": {"notes": ["The conductivity would be 25% higher without four-phonon scattering, and unchanged in the relaxation-time approximation.", "Our own correction for the longest sound waves, which phono3py's mesh samples poorly, gives 10% of the conductivity.", "The grains' walls are taken to scatter every phonon. The conductivity in grains includes 0.45 W/(m K) of tunnelling, which was calculated again with the walls' scattering added to the modes' widths. The values by axis within one grain include tunnelling.", "Tunnelling isn't calculated again for the mean values without four-phonon scattering and with one isotope of each element, but is held at 0.45 W/(m K).", "By the fitted force constants, the lowest optical mode at Γ is 83 cm⁻¹, moving the atoms mostly perpendicular to c, with 65% of its kinetic energy on Ca (39% on Ca2 and 26% on Ca1) and 28% on O; and the lowest mode of the waves that double the cell, at A, is 51 cm⁻¹, moving the atoms mostly perpendicular to c, with 59% of its kinetic energy on Ca (39% on Ca2 and 20% on Ca1), 24% on O and 12% on P. A mode can be low because its atoms are heavy, so these shares needn't show which atom is held most loosely.", "At 600 K its phonons are strongly damped. Heat then also shifts their frequencies, which is left out, and can change the value by a third or more.", "A separate calculation of its harmonic spectrum, by frozen waves, found no imaginary mode at its own wavevectors."]}, "run_times": {"this_property": ["Drawing of randomly displaced supercells: 2 s on 4 vCPUs (AMD EPYC).", "r²SCAN single point, 32 runs: from 11 s (48 atoms, 4 k-points) to 22 s (80 atoms, 2 k-points) on 4 vCPUs (AMD EPYC), summing to 9.9 min.", "r²SCAN single point, 26 runs: from 6 s (48 atoms, 2×2×2 k-mesh) to 18 s (80 atoms, 2×2×2 k-mesh) on 16 vCPUs (AMD EPYC), summing to 4.4 min.", "r²SCAN DFPT permittivity and Born charges with their ground state (16 atoms, 81 k-points, further k-points of its own for the field's response): 17 s on 16 vCPUs (AMD EPYC).", "phono3py and FourPhonon, phonon Boltzmann transport with three-phonon scattering and randomly sampled four-phonon processes, after a fit of force constants to given forces (16 atoms, 405 three-phonon q-points): 2.0 min on 16 vCPUs (AMD EPYC).", "Together these used 2.4 vCPU-hours."]}}